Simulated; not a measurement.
{"formula": "Cu5Ag2", "space_group": "I4/mmm", "property": "optical response and colour of a metal", "method": {"name": "r²SCAN", "program": "dft", "known_error": "In our tests on 21 metals, its reflectance near 633 nm missed the measured one by 4 percentage points in the median, but by 19 to 28 in copper, TiN and AuAl₂, and in an earlier test by 38 in VN."}, "notes": ["The spectrum is that of independent particles, without local fields or spin–orbit coupling. The free electrons' damping isn't calculated, but taken as 0.1 eV. The transitions between bands are smeared by 0.1 eV, and their lifetimes, which would smooth peaks and dips, are left out.", "A reflectance is a flat surface's at normal incidence, and the colour is that of its mirror reflection in daylight. They and ε are means over polarisations. The film is free-standing and has that mean ε, and the sunlight is AM1.5G. The sphere is far smaller than the wavelength, and a value for a range is a mean over photon energy.", "r²SCAN puts the filled d bands of Cu and Ag too high, so any transitions from them begin too low, in a true metal by some tenths of an eV.", "The lowest plasmon is taken as the first energy at which ε₁ rises through zero with an ε₂ under 2, or under 5 if that zero is sharp."], "values": {"unscreened_plasma_energy_of_free_electrons_eV": 8.7, "least_unscreened_plasma_energy_over_polarisations_eV": 8.11, "polarisation_of_plasmon_and_onset": "none, as they are those of the mean ε", "lowest_plasmon_eV": null, "interband_onset_eV": null, "reflectance_percent": {"450 nm": 63, "550 nm": 69, "633 nm": 79, "650 nm": 81}, "permittivity_at_633_nm": {"ε1": -12, "ε2": 6.4}, "interband_ε2": {"0.5 eV": 17, "0.75 eV": 16, "1 eV": 8.0, "1.25 eV": 3.1, "1.5 eV": 1.9, "2 eV": 5.7, "3 eV": 5.2, "5 eV": 5.1}, "plasmonic_quality_−ε1/ε2_at_633_nm": 1.9, "colour_CIELAB": {"L*": 87, "a*": 3, "b*": 6, "C*": 7}, "sunlight_absorbed_by_an_opaque_piece_percent": 17, "daylight_through_a_10_nm_film_percent": 42, "width_of_hyperbolic_range_eV": 0.0, "absorption_of_a_small_sphere_in_water_um2_per_um3": {"400 to 700 nm": 29, "700 to 1350 nm": 1.1}, "mean_interband_ε2_from_800_to_2500_nm": 8.5}, "structure": {"cell": {"a": 2.804, "c": 23.411}, "sites": [["Cu", "2a", 0, 0, 0], ["Cu", "4e", 0, 0, 0.1254], ["Cu", "4e", 0, 0, 0.4373], ["Ag", "4e", 0, 0, 0.2962]], "relaxed_in": "r²SCAN", "starting_structure": "a calculated one from the Open Quantum Materials Database"}, "ground_state": {"method": "r²SCAN", "program": "dft", "energy_above_hull_meV_per_atom": 59, "magnetic_order": "none"}, "notes_on_the_results": {"notes": ["The free electrons' plasma energy is 8.70 eV (9.0 across c and 8.1 along c). The mean ε₁ first rises through zero at 7.87 eV, but with an ε₂ of 2.3 that is too damped to count as a plasmon. With such a loss a zero counts only if its width is under a fifth of its energy, and this one's width is 5.02 eV. The mean ε has no plasmon up to 23 eV.", "Up to 8 eV, the mean ε₂ of the transitions between bands has local peaks of 6.9 at 2.3 eV and 5.5 at 4.6 eV. It is already over 1 at 0.3 eV, the lowest energy that is looked at, so no onset is given.", "At 633 nm, depending on the polarisation, it reflects 81% across c and 73% along c, a contrast of 8 points.", "Between 0.5 and 5 eV, a small sphere of it in water absorbs with its most prominent peak at 3.80 eV, where its cross-section for each volume is 83 μm² per μm³ and ε is −2.2 + 4.2i for the polarisation that absorbs most. The sphere's plasmon needs ε₁ near −3.5 and a small ε₂.", "From 4.19 eV to 4.39 eV, ε₁ is negative for one polarisation and positive for another, and that is the widest of several such stretches. But to count as hyperbolic it has to be larger in size than ε₂ in both, and no such range is 0.05 eV wide. Within that stretch it comes nearest at 4.28 eV, where ε is −0.23 + 5.1i across c and 0.17 + 5.0i along c."]}, "run_times": {"this_property": ["r²SCAN single point with independent-particle optics (7 atoms, 675 k-points, 99 bands, k·p interpolation between the k-points): 35 s on 4 vCPUs (Intel Xeon 6975P-C)."]}}